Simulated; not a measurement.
{"formula": "Ba2MgWO6", "space_group": "Fm-3m", "property": "point defect", "of": {"defect": "Mg on W's site"}, "method": {"name": "HSE06 supercell at one k-point, with the atoms held where r²SCAN left them after a search in PBEsol, and corrected for its size", "program": "VASP 6.6.1, with our DFT code for the band gap and the permittivities, and pydefect 0.10.1 for the correction", "known_error": "This sort of defect wasn't checked systematically, but donors' levels deeper than 0.1 eV were 0.3 eV from measured ones on average, and anion vacancies' 0.5 eV; it binds localised holes less deeply than our study in r²SCAN, by up to 2 eV in the widest gaps."}, "notes": ["Each charge's spin was chosen at a k-point that splits degenerate levels, and in PBEsol unless another came close there, so a higher one may be the true one. Only the nearest neighbours are listed, so longer bonds may be left out.", "In such a compound of W, HSE06's gap may be too wide as well as too narrow, and the levels' depths err with it.", "The remaining notes are on the crystal's structure and ground state.", "In a wide-gap oxide of Ti, V, Nb, Ta, Mo or W, the gap in r²SCAN is typically 0 to 15% below the measured edge of absorption, by our tests."], "caution": "Some of these results are doubtful; see the notes after them.", "values": {"host_band_gap_eV": 4.32, "stable_charges": null, "transition_levels": [{"charges": "+1/0", "above_valence_band_eV": null, "below_conduction_band_eV": null}, {"charges": "0/-1", "above_valence_band_eV": 1.18, "below_conduction_band_eV": 3.14}, {"charges": "-1/-3", "above_valence_band_eV": 1.66, "below_conduction_band_eV": 2.66}, {"charges": "-3/-4", "above_valence_band_eV": 2.12, "below_conduction_band_eV": 2.19}]}, "structure": {"cell": {"a": 8.113}, "sites": [["Ba", "8c", 0.25, 0.25, 0.25], ["Mg", "4a", 0, 0, 0], ["W", "4b", 0.5, 0.5, 0.5], ["O", "24e", 0.262, 0, 0]], "relaxed_in": "r²SCAN", "starting_structure": "a measured one from the Crystallography Open Database"}, "ground_state": {"method": "r²SCAN", "program": "our DFT code", "energy_above_hull_meV_per_atom": 0, "magnetic_order": "none"}, "notes_on_the_results": {"notes": ["Charges from +4 to −4 were calculated, in a supercell of 60 atoms whose images lie 9.9 Å apart. There, at one mean-value k-point, away from Γ, VASP relaxed 36 defect structures with PBEsol, and then, with r²SCAN, the best at each charge that the defect held. A relaxation stops, often at its first step in the second functional, once it is predicted to gain under 4 meV more in the first or 8 meV in the second, and that gain is counted. One that runs out of steps may have up to 50 meV left. The size correction (after Kumagai and Oba) uses a static permittivity of 21.", "VASP then ran HSE06 on seven of the defect's structures and on the perfect cell, with the atoms held. Those are the states that were stable in r²SCAN or might become so, and the hybrid hasn't tested any other charge. The valence-band top is the perfect cell's highest level, moved by r²SCAN's step from its k-point to the true top, and the gap of 4.3 eV is HSE06's by our DFT code. These values leave out spin–orbit coupling, which narrows the ground state's gap by 0.03 eV.", "The study in r²SCAN has these doubts. At a charge of +1, but for the move of the valence-band top to HSE06's, holes are bound hardly more deeply than in the perfect crystal, if at all, and may lie on the host. So that charge isn't counted. By this method a hole also traps itself in the perfect crystal, by 0.46 eV, so no more than the rest of its depth binds it to the defect. Whether a charge more positive than 0 is stable isn't known, since that turns on an energy that this method can't give. The hybrid ran only on its structures, so a level beside a charge of +1 isn't settled here either.", "As the Fermi level rises through the gap, the defect's charge seems to go from +1 to 0, then −1, then −3, then −4. (+1/0) isn't settled, and came out 0.51 eV above the valence-band top and 3.81 eV below the conduction-band bottom. (0/−1) lies 1.18 eV above the valence-band top and 3.14 eV below the conduction-band bottom. (−1/−3) lies 1.66 eV above the valence-band top and 2.66 eV below the conduction-band bottom. It takes more than one electron at once, but there the charge −2 lies 0.09 eV higher, so near that a negative U isn't shown. (−3/−4) lies 2.12 eV above the valence-band top and 2.19 eV below the conduction-band bottom.", "Counting from the valence-band top, the study from r²SCAN's energies, in the same gap, has (+1/0) at 0.60 eV; (0/−1) at 1.19 eV; (−1/−2) at 1.69 eV; (−2/−3) unsettled at 1.89 eV; (−3/−4) at 2.39 eV. That study's energy at a charge of −3 isn't plain r²SCAN's, whose self-interaction tends to spread a carrier. The trapped hole's energy is taken from its orbital, as calculated in the same structure without that carrier. Not all of that study's levels are settled.", "At a charge of −4, it has 6 O at 2.10 Å, where W had 6 O at 1.93 Å. At a charge of −3, with one unpaired electron and 86% of the atoms' spin on two O, it has 6 O at 2.05 to 2.11 Å, where W had 6 O at 1.93 Å. At a charge of −1, with three unpaired electrons and 90% of the atoms' spin on six O, it has 6 O at 2.05 Å, where W had 6 O at 1.93 Å. At a charge of 0, with four unpaired electrons and 90% of the atoms' spin on six O, it has 6 O at 2.03 to 2.06 Å, where W had 6 O at 1.93 Å. At a charge of +1, with five unpaired electrons and 88% of the atoms' spin on six O, it has 6 O at 2.03 Å, where W had 6 O at 1.93 Å.", "With self-interaction taken out, the study in r²SCAN traps a hole 2.39 eV from the valence-band top, at a charge of −3. Methods can differ by half an eV or more on such a carrier, even on one structure."]}, "run_times": {"this_property": ["Our DFT code, HSE06 single point (10 atoms, 4×4×4 k-mesh): 11 s on 16 vCPUs (AMD EPYC).", "Our DFT code, r²SCAN single point with band energies (10 atoms, 5×5×5 k-mesh, bands at 4 k-points): 7 s on 4 vCPUs (Intel Xeon Platinum 8488C).", "Our DFT code, r²SCAN DFPT Γ-point phonons, permittivity and Born charges with their ground state (10 atoms, 4×4×4 k-mesh, further k-points of its own for the field's response): 27 s on 4 vCPUs (AMD EPYC).", "pydefect, finite-size charge corrections, 48 runs: 2 to 4 s each on 4 vCPUs (AMD EPYC), summing to 2.1 min.", "Its runs, timed or not, include those on the perfect crystal, and the semilocal search for the defect's structures."]}}